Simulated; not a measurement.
{"material": "amorphous SiO₂/largely crystalline HfO₂ with an oxide layer of 75% Be and 25% Ce", "family": "dipole layers between amorphous silica and largely crystalline hafnia", "design": {"dopant": "Be", "codopant": "Ce", "share": 25}, "added_cations_1e14_per_cm2": {"Be": 5.44, "Ce": 1.81}, "method": "Learned potentials made this structure. NEP89 quenched the two films, and PET-MAD relaxed them, and then, with every mass set to 25 u, melted the middle of the stack at 5000 K, held it at 3200 K for 4.5 ps, cooled it to 1400 K in 9 ps and then to 100 K, and relaxed it. r²SCAN at 500 eV (PAW, Γ point, dipole correction) then relaxed it for up to 12 steps, towards 0.12 eV/Å. Atoms tagged 0 stayed where the potentials put them, and those tagged 2 moved as one body. The undoped stacks' and crystalline oxides' values were calculated beforehand in the DFT code, with the same PAW files. A threshold shift is the vacuum step of a blank, which is the same stack with a layer of HfO₂, less this stack's.", "check_against_measurements": "This method missed its check: for six elements, differences between mean shifts were 0.32 V off, where 0.25 was allowed and predicting no change gives 0.44. That supports a large change's direction, and not its size. The other quantities are unchecked. No measured shift was compared for Be. No measured shift was compared for Ce.", "limits": "There is no silicon channel, gate metal or fixed charge, and the layer was put at the interface by hand. The potentials have no explicit long-range electrostatics. PET-MAD's energies favour large dipoles more than r²SCAN's do, so it probably exaggerates differences between layers. The slab's free faces can set its gap. The melt's height is fixed by an assumed volume for each oxide, which the added thickness mostly repeats.", "note": "This is one small glass. Its step scatters from glass to glass by 0.6 to 1.2 V, depending on the layer, so only the mean of many is a prediction. A state's shares are as the DFT code divides it among the atoms, and another division would give other shares.", "zero_of_the_shifts": "The blank only adds HfO₂ to HfO₂, which should shift nothing, yet its vacuum step lies 0.26 ± 0.05 V from that of the stack with no layer, for an unknown cause. So the zero of these shifts is unsure by about that much, and those from the blank were mostly more negative than the measured ones. This layer's mean shift is negative from the blank and positive from the stack with no layer, so the calculation doesn't show which way it moves a threshold.", "threshold_shift_of_all_cells_V": {"mean": -0.1, "standard_error": 0.067, "cells": 124, "mean_from_the_stack_with_no_layer": 0.153}, "r2SCAN": {"vacuum_step_hafnia_less_silica_eV": -0.81, "slab_gap_eV": 1.024, "highest_filled_state_shares": {"O": 0.95, "Si": 0.0, "Hf": 0.04, "Be": 0.0, "Ce": 0.0}, "lowest_empty_state_shares": {"O": 0.03, "Si": 0.0, "Hf": 0.0, "Be": 0.0, "Ce": 0.97}, "threshold_shift_V": -0.292, "largest_force_left_eV_per_angstrom": 0.053, "dopants": {"Be": {"effective_coordination_number": 3.21, "oxygen_bond_angstrom": 1.574, "share_of_its_oxygens_on_Si": 0.78, "share_of_its_oxygens_on_Hf": 0.39}, "Ce": {"effective_coordination_number": 4.19, "oxygen_bond_angstrom": 2.176, "share_of_its_oxygens_on_Si": 0.56, "share_of_its_oxygens_on_Hf": 0.44}}, "Si_O_Si_bridges": 38, "oxygens_on_one_Si": 20, "O_O_bonds": 0}, "structure_from_the_learned_potentials": {"cell_angstrom": [10.5, 10.5, 28.0], "elements": "O Si O Si O O Si Si O Si O Si O O O O Si O O O O Si Si O O O Si O O O O O Si O O O O Si O O O O Si O O Si Si Si O O O Si O O Si O O O O O O Si Si O O O O O Si Si Si Si O O O O O Hf O Hf O Hf O O O O Hf O O O Hf O O O Hf Hf O O O O O Hf O O O Hf O O O O O Hf Hf Hf Hf Hf Hf O O Hf O O O O Hf Hf O Hf O O Hf O Hf O O O O Hf Hf Hf O O O O Be Ce O Be O O Be Ce Be O O O Be O O Be O O", "tags": "110001111000001110101000011001101010100010010100000011001001111111111100121211121111221212211211111221221222122112122122212212122222111122121211111111111111111111", "positions_angstrom": [[10.376, 9.418, 14.506], [7.934, 4.638, 11.63], [5.775, 4.204, 5.546], [0.482, 7.724, 6.189], [7.397, 4.171, 7.556], [2.704, 3.748, 9.99], [5.845, 0.95, 10.132], [4.41, 7.685, 11.593], [8.431, 4.07, 15.074], [7.151, 4.893, 6.109], [1.87, 5.605, 8.424], [2.647, 4.184, 8.435], [4.549, 8.046, 6.447], [10.038, 4.964, 7.42], [6.64, 2.268, 9.57], [6.914, 4.314, 12.849], [6.417, 6.433, 9.805], [0.224, 9.252, 5.645], [7.515, 7.672, 9.76], [6.677, 8.81, 7.56], [5.449, 1.266, 11.714], [1.114, 0.074, 6.097], [10.056, 5.0, 5.789], [2.691, 8.866, 8.35], [0.391, 0.531, 7.465], [0.868, 2.615, 11.461], [1.553, 6.952, 12.706], [0.072, 7.45, 7.764], [1.223, 1.496, 5.316], [10.184, 5.885, 9.904], [8.792, 1.063, 15.064], [8.544, 4.627, 5.285], [3.366, 9.727, 9.584], [0.797, 4.043, 5.309], [9.629, 6.882, 14.709], [3.434, 2.932, 5.6], [6.87, 10.204, 9.885], [5.918, 7.465, 7.078], [4.088, 4.281, 7.699], [10.306, 6.548, 5.307], [5.11, 8.315, 12.9], [8.363, 1.619, 7.65], [0.286, 5.98, 8.445], [7.216, 5.087, 10.232], [2.669, 10.062, 6.15], [6.97, 3.834, 14.417], [9.507, 0.617, 8.273], [7.537, 9.067, 8.905], [5.611, 6.534, 8.37], [2.092, 7.518, 6.137], [8.942, 9.605, 8.378], [4.738, 3.371, 6.503], [8.851, 3.338, 11.303], [9.788, 1.299, 9.732], [7.131, 2.637, 8.04], [1.788, 3.089, 7.562], [8.768, 5.956, 12.172], [5.706, 2.26, 7.273], [6.842, 6.506, 6.141], [7.815, 8.227, 13.45], [4.385, 0.565, 9.416], [9.867, 2.074, 11.149], [6.307, 8.782, 13.856], [5.343, 6.513, 11.017], [0.242, 7.524, 11.995], [2.905, 7.285, 11.898], [4.381, 8.765, 10.395], [2.204, 10.296, 10.546], [0.292, 7.913, 15.06], [2.515, 4.452, 13.729], [1.808, 2.898, 5.925], [3.081, 8.616, 6.785], [7.302, 5.392, 17.25], [2.023, 8.971, 22.711], [9.023, 0.246, 19.041], [5.523, 8.969, 22.707], [5.768, 7.896, 18.396], [0.204, 6.794, 18.499], [6.846, 0.369, 16.769], [3.774, 2.572, 22.273], [0.745, 0.358, 16.862], [3.773, 1.59, 18.584], [6.696, 10.358, 13.506], [2.184, 5.37, 18.887], [3.776, 4.041, 20.882], [7.275, 4.04, 20.891], [5.59, 4.087, 17.447], [2.032, 6.528, 22.656], [0.25, 5.326, 17.092], [0.273, 4.044, 20.895], [7.272, 2.567, 22.278], [0.708, 8.031, 16.635], [5.527, 0.092, 19.018], [9.022, 6.527, 22.663], [3.788, 6.767, 18.513], [0.154, 1.471, 18.559], [2.996, 3.399, 12.562], [5.931, 8.625, 15.385], [1.949, 7.901, 18.891], [2.027, 3.72, 22.703], [7.277, 1.315, 20.692], [5.381, 9.47, 17.166], [3.781, 6.569, 20.697], [0.265, 1.318, 20.697], [1.861, 3.706, 15.019], [5.526, 5.158, 21.179], [0.271, 9.29, 20.898], [7.276, 6.568, 20.701], [2.107, 0.865, 13.738], [3.772, 9.289, 20.891], [9.021, 3.718, 22.711], [8.972, 4.174, 17.13], [2.0, 4.085, 17.241], [3.774, 7.82, 22.284], [2.08, 9.373, 17.501], [0.273, 7.823, 22.291], [9.023, 5.159, 21.187], [9.029, 7.861, 18.365], [5.524, 1.275, 22.643], [7.273, 7.82, 22.287], [3.772, 1.314, 20.692], [9.096, 5.388, 19.072], [7.275, 9.287, 20.893], [5.524, 6.525, 22.657], [8.806, 10.214, 13.636], [0.272, 2.571, 22.281], [5.408, 5.395, 19.048], [5.524, 10.403, 21.174], [0.275, 6.57, 20.706], [9.021, 8.971, 22.715], [2.022, 10.407, 21.18], [5.52, 3.717, 22.704], [7.442, 6.781, 18.663], [3.624, 5.504, 14.131], [7.216, 2.768, 16.875], [3.93, 5.5, 16.843], [2.021, 1.279, 22.648], [9.021, 10.407, 21.181], [7.302, 1.397, 18.539], [2.026, 5.16, 21.181], [5.593, 2.624, 18.864], [9.019, 1.276, 22.654], [0.218, 2.837, 16.818], [5.762, 4.534, 15.295], [7.334, 1.526, 15.739], [2.874, 1.305, 11.891], [8.993, 2.724, 18.611], [9.901, 6.535, 11.207], [1.459, 5.269, 12.696], [3.711, 0.209, 17.084], [8.777, 6.927, 13.468], [0.585, 1.554, 15.067], [6.176, 1.277, 13.124], [2.003, 0.144, 19.095], [1.646, 7.51, 14.225], [6.555, 2.212, 14.32], [4.458, 5.394, 15.344], [3.675, 8.216, 17.063], [3.819, 3.025, 17.102], [1.929, 3.838, 11.308], [1.922, 2.653, 18.69], [9.499, 0.954, 12.297]]}, "structure_after_r2SCAN": {"cell_angstrom": [10.5, 10.5, 28.0], "elements": "O Si O Si O O Si Si O Si O Si O O O O Si O O O O Si Si O O O Si O O O O O Si O O O O Si O O O O Si O O Si Si Si O O O Si O O Si O O O O O O Si Si O O O O O Si Si Si Si O O O O O Hf O Hf O Hf O O O O Hf O O O Hf O O O Hf Hf O O O O O Hf O O O Hf O O O O O Hf Hf Hf Hf Hf Hf O O Hf O O O O Hf Hf O Hf O O Hf O Hf O O O O Hf Hf Hf O O O O Be Ce O Be O O Be Ce Be O O O Be O O Be O O", "tags": "110001111000001110101000011001101010100010010100000011001001111111111100121211121111221212211211111221221222122112122122212212122222111122121211111111111111111111", "positions_angstrom": [[10.446, 9.309, 14.259], [7.959, 4.57, 11.501], [5.775, 4.204, 5.546], [0.482, 7.724, 6.189], [7.397, 4.171, 7.556], [2.707, 3.705, 9.969], [5.854, 0.938, 10.093], [4.443, 7.652, 11.483], [8.54, 3.966, 14.785], [7.151, 4.893, 6.109], [1.87, 5.605, 8.424], [2.647, 4.184, 8.435], [4.549, 8.046, 6.447], [10.038, 4.964, 7.42], [6.634, 2.27, 9.562], [6.894, 4.201, 12.651], [6.453, 6.412, 9.77], [0.224, 9.252, 5.645], [7.536, 7.667, 9.748], [6.677, 8.81, 7.56], [5.456, 1.217, 11.662], [1.114, 0.074, 6.097], [10.056, 5.0, 5.789], [2.691, 8.866, 8.35], [0.391, 0.531, 7.465], [0.896, 2.652, 11.476], [1.585, 6.907, 12.485], [0.072, 7.45, 7.764], [1.223, 1.496, 5.316], [10.161, 5.793, 9.873], [8.889, 0.938, 14.882], [8.544, 4.627, 5.285], [3.407, 9.69, 9.562], [0.797, 4.043, 5.309], [9.627, 6.808, 14.582], [3.434, 2.932, 5.6], [6.886, 10.205, 9.879], [5.918, 7.465, 7.078], [4.088, 4.281, 7.699], [10.306, 6.548, 5.307], [5.075, 8.3, 12.81], [8.363, 1.619, 7.65], [0.286, 5.98, 8.445], [7.263, 5.058, 10.115], [2.669, 10.062, 6.15], [7.054, 3.723, 14.207], [9.507, 0.617, 8.273], [7.537, 9.067, 8.905], [5.611, 6.534, 8.37], [2.092, 7.518, 6.137], [8.942, 9.605, 8.378], [4.738, 3.371, 6.503], [8.878, 3.28, 11.185], [9.871, 1.289, 9.7], [7.131, 2.637, 8.04], [1.788, 3.089, 7.562], [8.788, 5.856, 12.1], [5.706, 2.26, 7.273], [6.842, 6.506, 6.141], [7.843, 8.114, 13.205], [4.385, 0.566, 9.39], [9.931, 2.06, 11.109], [6.364, 8.66, 13.693], [5.399, 6.464, 10.996], [0.254, 7.483, 11.832], [2.906, 7.288, 11.66], [4.49, 8.729, 10.275], [2.264, 10.219, 10.562], [0.326, 7.815, 14.856], [2.664, 4.476, 13.567], [1.808, 2.898, 5.925], [3.081, 8.616, 6.785], [7.42, 5.271, 16.957], [2.159, 8.818, 22.411], [9.163, 0.11, 18.722], [5.659, 8.816, 22.407], [5.868, 7.763, 18.159], [0.322, 6.684, 18.233], [6.93, 0.257, 16.496], [3.91, 2.419, 21.973], [0.914, 0.279, 16.52], [3.894, 1.461, 18.294], [6.74, 10.245, 13.388], [2.316, 5.246, 18.624], [3.912, 3.888, 20.582], [7.412, 3.887, 20.591], [5.709, 3.958, 17.193], [2.168, 6.375, 22.356], [0.385, 5.216, 16.825], [0.409, 3.891, 20.595], [7.409, 2.414, 21.978], [0.784, 7.949, 16.404], [5.654, -0.047, 18.737], [9.159, 6.374, 22.363], [3.919, 6.661, 18.247], [0.279, 1.336, 18.266], [3.15, 3.398, 12.445], [6.11, 8.394, 15.226], [2.085, 7.781, 18.602], [2.163, 3.567, 22.403], [7.414, 1.162, 20.392], [5.496, 9.342, 16.934], [3.918, 6.416, 20.397], [0.402, 1.165, 20.397], [1.977, 3.727, 14.815], [5.662, 5.006, 20.879], [0.407, 9.137, 20.598], [7.412, 6.415, 20.401], [2.229, 0.858, 13.512], [3.908, 9.136, 20.591], [9.158, 3.566, 22.411], [9.096, 4.073, 16.88], [2.142, 3.992, 17.003], [3.911, 7.668, 21.984], [2.212, 9.254, 17.206], [0.409, 7.67, 21.991], [9.16, 5.007, 20.887], [9.141, 7.73, 18.089], [5.661, 1.123, 22.343], [7.41, 7.667, 21.987], [3.908, 1.162, 20.392], [9.213, 5.254, 18.765], [7.412, 9.134, 20.593], [5.661, 6.372, 22.357], [8.856, 10.1, 13.465], [0.408, 2.419, 21.981], [5.544, 5.261, 18.763], [5.66, 10.25, 20.874], [0.412, 6.417, 20.406], [9.158, 8.818, 22.415], [2.158, 10.254, 20.88], [5.657, 3.564, 22.404], [7.554, 6.653, 18.374], [3.761, 5.554, 13.908], [7.354, 2.66, 16.62], [4.039, 5.39, 16.593], [2.158, 1.127, 22.348], [9.158, 10.254, 20.881], [7.438, 1.264, 18.264], [2.163, 5.007, 20.881], [5.719, 2.484, 18.583], [9.156, 1.124, 22.354], [0.319, 2.727, 16.521], [5.847, 4.427, 15.059], [7.436, 1.422, 15.518], [2.94, 1.401, 11.666], [9.129, 2.598, 18.334], [9.876, 6.475, 11.142], [1.584, 5.206, 12.451], [3.845, 0.09, 16.791], [8.749, 6.816, 13.371], [0.655, 1.522, 14.794], [6.202, 1.152, 13.035], [2.126, 0.016, 18.787], [1.671, 7.365, 14.029], [6.649, 2.105, 14.152], [4.593, 5.346, 15.122], [3.8, 8.095, 16.779], [3.943, 2.904, 16.83], [1.93, 3.921, 11.289], [2.037, 2.525, 18.4], [9.597, 0.913, 12.226]]}, "run_times": ["melt and quench of 2 cells with the learned potential PET-MAD, 64 runs (162 atoms): 1,854 to 4,591 s each on 4 vCPUs (AMD EPYC, Intel Xeon).", "r²SCAN relaxation, 128 runs (162 atoms): 320 to 6,192 s each on 16 vCPUs (AMD EPYC, Intel Xeon).", "HSE06 single point, 4 runs (162 atoms): 455 to 1,738 s each on 16 vCPUs (AMD EPYC, Intel Xeon)."]}